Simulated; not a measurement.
{"formula": "ScNi2Sn", "space_group": "P6_3/mmc", "property": "electric field gradients and quadrupole couplings", "method": {"name": "r²SCAN", "program": "our DFT code", "known_error": "In our tests on 74 crystals, 83 quadrupole couplings of various elements lay typically 10% from the measured ones, and within 25% four times in five, though small ones can be far off."}, "notes": ["The gradients are for atoms at rest. Vzz is the tensor's principal value of largest size. A coupling is the size of eQVzz/h, for the isotope's tabulated quadrupole moment Q (Stone, IAEA, INDC(NDS)-0833, 2021).", "Spin–orbit coupling is left out, which can move the gradients at and beside Sn. In our tests it moved some heavy elements' by next to nothing, and Bi's in Bi₂Se₃ by over half.", "The gradient at Ni is less sure than the known error says. In our repeats of gradients over 0.3 × 10²¹ V/m² that passed our other checks, our DFT code's and VASP's sizes differed by over a quarter at 17 of 48 sites of Ni and 12 of 44 of Ir, against 4% of all others."], "caution": "Some of these results are doubtful; see the notes after them.", "structure": {"cell": {"a": 4.335, "c": 7.584}, "sites": [["Sc", "2a", 0, 0, 0], ["Ni", "4f", "1/3", "2/3", 0.5917], ["Sn", "2c", "1/3", "2/3", 0.25]], "relaxed_in": "r²SCAN", "starting_structure": "a calculated one from the Open Quantum Materials Database"}, "values": {"sites": {"Sc": {"Vzz_1e21_V_per_m2": 6.06, "asymmetry": 0.0, "Vzz_axis": "along c", "isotope": "45Sc", "quadrupole_coupling_size_MHz": 32.2, "highest_NQR_line_MHz": 6.91}, "Ni": {"Vzz_1e21_V_per_m2": -1.71, "asymmetry": 0.0, "isotope": "61Ni", "quadrupole_coupling_size_MHz": 6.71, "highest_NQR_line_MHz": 3.36}, "Sn": {"Vzz_1e21_V_per_m2": -11.6, "asymmetry": 0.0}}}, "ground_state": {"method": "r²SCAN", "program": "our DFT code", "energy_above_hull_meV_per_atom": 12, "magnetic_order": "none"}, "notes_on_the_results": {"notes": ["At Ni and Sn, a coarser mesh of k-points may change the gradient by up to a quarter, or by 0.04 × 10²¹ V/m² where it is small.", "The remaining notes are on the crystal's structure and ground state.", "Another structure of this formula, a measured one (COD 1522180) in space group Fm-3m, lies 7 meV per atom below the crystal."]}, "run_times": {"this_property": ["Our DFT code, r²SCAN single point with electric field gradients (8 atoms, 3,971 k-points): 16 s on 16 vCPUs (AMD EPYC).", "Our DFT code, r²SCAN single point with electric field gradients (8 atoms, 2,025 k-points): 28 s on 4 vCPUs (AMD EPYC).", "Together these used 6.1 vCPU-minutes."]}}